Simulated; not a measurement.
{"formula": "BOS", "space_group": "Pm", "property": "relaxed structure and formation energy", "method": {"name": "r²SCAN+rVV10", "program": "dft", "known_error": "On crystals of molecules or chains in our tests, it missed measured formation enthalpies by 0.07 eV per atom and volumes by 3% on average. Its competing phases and elements may have used any of our builds. Put on one zero, their energies agreed within 0.13 meV per atom in nine of ten, but about one magnetic run in fifty ended in another state."}, "notes": ["The hull is built from a list of measured and predicted phases of these elements, in the same method. Most of those were relaxed by a learned potential and then loosely by DFT, which in a few left the potential's cell as it was.", "The states at the Fermi level are averaged over about 0.1 eV.", "Our list of phases has no other structure of this formula, so none was compared."], "structure": {"cell": {"a": 3.607, "b": 2.378, "c": 4.937, "beta": 99.27}, "sites": [["B", "1a", 0, 0, 0], ["O", "1b", 0.1151, 0.5, 0.1229], ["S", "1a", 0.6691, 0, 0.6746]], "relaxed_in": "r²SCAN+rVV10", "before_relaxation": {"source": "a calculated one from the Alexandria database", "space_group": "Pm", "cell": {"a": 3.962, "b": 2.387, "c": 5.631, "beta": 102.2}, "sites": [["B", "1a", 0, 0, 0], ["O", "1b", 0.1146, 0.5, 0.1101], ["S", "1a", 0.6853, 0, 0.7085]]}}, "values": {"formation_energy_eV_per_atom": -1.454, "energy_above_hull_meV_per_atom": 130, "cohesive_energy_eV_per_atom": 5.53, "band_gap_eV": 0.0, "states_at_fermi_level_per_eV_per_atom": 0.12, "unenhanced_sommerfeld_coefficient_mJ_per_K2_per_mol_of_atoms": 0.28, "density_g_per_cm3": 2.34, "volume_Å3_per_atom": 13.93, "magnetic_order": "none", "dimensions_of_bonding": 1, "is_polar": true, "nearest_neighbours_Å": {"B–O": 1.37, "B–S": 1.84}, "neighbours": {"B": "2 O at 1.37 Å (121° apart) and 1 S at 1.84 Å", "O": "2 B at 1.37 Å (121° apart)", "S": "1 B at 1.84 Å and 2 S at 2.38 Å"}, "lowest_mixture_of_other_formulas": [{"formula": "B2O3", "space_group": "Cmc2_1", "share_of_atoms": 0.556, "formation_energy_eV_per_atom": -2.582, "structure_is_from": "the Materials Project"}, {"formula": "BS2", "space_group": "P2_1/c", "share_of_atoms": 0.333, "formation_energy_eV_per_atom": -0.449}, {"formula": "S", "share_of_atoms": 0.111}], "energy_above_that_mixture_meV_per_atom": 130}, "notes_on_the_results": {"notes": ["DFT reaches this structure both by itself and after a learned potential has taken the relaxation's first steps. No distortion of lower symmetry was looked for, except any that an order of spins or orbitals brings, so the crystal may be unstable against one.", "Through its 2 O and 1 S, B shares corners with 2 B (B–O–B 121°).", "The strongest bonds, judged by their lengths, form chains, and the shortest contact between those is B–S at 3.11 Å.", "The formation energy is relative to α-rhombohedral B, O₂ molecules and orthorhombic S₈.", "No moments survive from a start with parallel spins."]}, "run_times": {"relaxation_and_ground_state": ["The learned potential PET-MAD, first guess at the structure, which DFT may not use (3 atoms): 12 s on 4 vCPUs (Intel Xeon).", "r²SCAN+rVV10 single point, 4 runs (3 atoms): from 8 s (770 k-points, light settings) to 12 s (770 k-points, spin-polarised, light settings) on 4 vCPUs (Intel Xeon), summing to 41 s.", "r²SCAN+rVV10 relaxation, 3 runs (3 atoms): from 9 s (924 k-points, 7 steps) to 12 s (4,950 k-points, 6 steps) on 16 vCPUs, summing to 32 s.", "r²SCAN+rVV10 relaxation, 2 runs (3 atoms, 7 steps): 11 s (294 k-points) and 15 s (320 k-points) on 4 vCPUs (Intel Xeon).", "r²SCAN+rVV10 single point with band energies (3 atoms, 1,056 k-points, bands at 1,304 k-points): 5 s on 16 vCPUs (AMD EPYC).", "Together these used 15 vCPU-minutes."]}}